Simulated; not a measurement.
{"formula": "SrPrCuSe2S", "space_group": "Cmcm", "property": "effective masses", "method": {"name": "r²SCAN without spin–orbit coupling or phonons, as the bare bands' conductivity masses, averaged over each edge's carriers at 300 K", "program": "Our DFT code and BoltzTraP2 26.3.1", "known_error": "We have no test with 4f electrons in the core, and in our tests against HSE06 with spin–orbit coupling, r²SCAN's mean masses were 8% off for the electrons of 12 semiconductors and 13% off for the holes of nine, which were mostly too light."}, "notes": ["A carrier's mass is the harmonic mean over directions.", "The distance to the next band is the least at one k-point, among the states within 0.1 eV of the edge.", "Real 4f levels, which are left out, can lie within the gap, and then take the place of a band edge.", "Coordinates of k are in the reciprocal axes of the conventional cell.", "The remaining notes are on the crystal's structure and ground state.", "Pr is calculated as trivalent, with its 4f electrons held in the core, so their moment and levels are left out. Its PAW file is pslibrary's, regenerated with an added f projector that was set by agreement with VASP.", "r²SCAN puts Cu's and Ag's filled d levels too high, so such a compound's gap is typically 0.6 to 1.1 eV too narrow, and can close."], "values": {"electron_mass_mₑ": 0.6, "electron_masses_by_direction_mₑ": {"along a": 0.35, "along b": 0.87, "along c": 0.97}, "electron_density_of_states_mass_mₑ": 0.66, "effective_density_of_conduction_states_at_300_K_per_cm3": 1.4e+19, "conduction_bottom_at": "zone-boundary point k = (0, 1, 0)", "distance_to_the_next_conduction_band_eV": 0.4, "hole_mass_mₑ": 1.1, "hole_masses_by_direction_mₑ": {"along a": 0.83, "along c": 1.2, "along b": 1.4}, "hole_density_of_states_mass_mₑ": 1.4, "effective_density_of_valence_states_at_300_K_per_cm3": 4e+19, "valence_top_at": "Γ", "distance_to_the_next_valence_band_eV": 0.0}, "structure": {"cell": {"a": 4.123, "b": 13.432, "c": 10.759}, "sites": [["Sr", "4c", 0, 0.2614, 0.25], ["Pr", "4a", 0, 0, 0], ["Cu", "4c", 0, 0.5262, 0.25], ["Se", "8f", 0, 0.3547, 0.5756], ["S", "4c", 0, 0.9275, 0.25]], "relaxed_in": "r²SCAN", "starting_structure": "a calculated one from the Open Quantum Materials Database"}, "ground_state": {"method": "r²SCAN", "program": "our DFT code", "energy_above_hull_meV_per_atom": 4, "magnetic_order_without_4f_moments": "none"}, "run_times": {"this_property": ["Our DFT code, r²SCAN single point with band energies (12 atoms, 48 k-points, bands at 42 k-points): 11 s on 4 vCPUs (AMD EPYC).", "Our DFT code, r²SCAN single point with band energies, 5 runs (12 atoms, 48 k-points): from 8 s (bands at 122 k-points) to 18 s (bands at 320 k-points) on 16 vCPUs, summing to 62 s.", "BoltzTraP2, band interpolation and Boltzmann transport (12 atoms, 6 bands, 553 irreducible k-points): 12 s on 4 vCPUs (Intel Xeon).", "Together these used 18 vCPU-minutes."]}}